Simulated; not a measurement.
{"formula": "Y2O3", "space_group": "Ia-3", "property": "relaxed structure and ground state", "method": {"name": "vdW-DF2", "program": "VASP 6.6.1", "in_general": "The crystal is relaxed with density functional theory in VASP, a plane-wave PAW code, using vdW-DF2, a nonlocal van der Waals functional, with spin. DFT starts from a learned potential's guess (PET-MAD or PET-OMat) where that lies near the starting structure, and from the starting structure too where the guess goes far. A few collinear magnetic orders are tried wherever a moment survives, and the relaxation keeps the starting symmetry unless such an order lowers it. All this is at 0 K, for perfectly ordered crystals, without zero-point energy, spin–orbit coupling or a Hubbard U. VASP gives the energies, forces and stresses, and our own optimiser moves the atoms and the cell, with the stress corrected for the finite cutoff."}, "structure": {"cell": {"a": 10.815}, "sites": [["Y", "8a", 0, 0, 0], ["Y", "24d", 0.2813, 0, 0.25], ["O", "48e", 0.0982, 0.1413, 0.6297]], "relaxed_in": "vdW-DF2", "starting_structure": "a measured one from the Crystallography Open Database", "before_relaxation": {"space_group": "Ia-3", "cell": {"a": 10.604}, "sites": [["Y", "8a", 0, 0, 0], ["Y", "24d", 0.2824, 0, 0.25], ["O", "48e", 0.0985, 0.1405, 0.6306]]}}, "values": {"volume_Å3_per_atom": 15.81, "density_g_per_cm3": 4.74, "formation_energy_eV_per_atom": -3.967, "band_gap_eV": 3.91, "least_direct_gap_eV": 3.93, "magnetic_order": "none"}, "measured": ["Measured at 295 K: a = 10.604 Å (Ferreira et al., Journal of Synchrotron Radiation, 2005; COD 1513300). The relaxed volume is 6.1% larger. In the measured cell, the relaxed fractional coordinates put every atom within 0.02 Å of its measured place."], "notes_on_the_results": {"notes": ["Relaxed Y₂O₃: space group Ia-3, 40 atoms in the primitive cell, 15.81 Å³ per atom, 4.74 g/cm³", "Neighbours: Y1 has 6 O at 2.33 Å [YO₆ octahedron, angles 80 to 100°]. Y2 has 6 O (2 at 2.28, 2 at 2.32 and 2 at 2.39 Å). O has 4 Y at 2.28 to 2.39 Å. The shortest Y–Y distance is 3.59 Å.", "Formation energy: −3.967 eV per atom, from hcp Y (space group P6_3/mmc) and O₂ molecules.", "Magnetism: no moments survive from a start with parallel spins.", "Band gap (vdW-DF2): 3.91 eV, indirect, from a point near k = (0.5, 0, 0) to Γ. At their nearest, the two edges' k-points lie 0.29 Å⁻¹ apart. The least direct gap is 3.93 eV, at Γ. Here k is in the reciprocal axes of the conventional cell."]}, "run_times": {"this_calculation": ["The learned potential PET-MAD, first guess at the structure, which DFT may not use (40 atoms): 13 s on 4 vCPUs (AMD EPYC).", "VASP, vdW-DF2 single point, 2 runs (40 atoms): 4.7 min (32 k-points) and 5.8 min (2×2×2 k-mesh, spin-polarised, light settings) on 32 vCPUs.", "The learned potential PET-OMat, finite-difference Hessian to precondition DFT's relaxation (40 atoms): 16 s on 4 vCPUs (Intel Xeon).", "VASP, vdW-DF2 relaxation (40 atoms, 2×2×2 k-mesh, 7 steps): 20 min on 32 vCPUs (Intel Xeon).", "VASP, vdW-DF2 single point with band energies (40 atoms, 3×3×3 k-mesh, bands at 38 k-points): 20 min on 32 vCPUs (AMD EPYC).", "Together these used 27 vCPU-hours."]}}